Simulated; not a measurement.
{"material": "LuPt3", "space_group": "Pm-3m (221)", "method": "Plane-wave PAW DFT in our DFT code, on a perfect, fully ordered crystal, which may really be disordered, or stable only at another pressure or temperature. The main method, r²SCAN, relaxed it at 0 K within its space group, and searched its primitive cell for a lower electronic or magnetic state. Its Fermi surface is in r²SCAN, PBEsol, LAK (the meta-GGA of Lebeda, Aschebrock and Kümmel), HSE06 and r²SCAN with spin–orbit coupling, all from that structure and any moments, with no further search. Spin–orbit coupling is left out unless it's named. The interpolated bands were cut into sheets at a row of energies, for a thermal mean at 295 K, and Chambers's formula was summed over the electrons' semiclassical orbits on them, without magnetic breakdown. Except in any section on phonons, the scattering isn't calculated. Every state is assumed to have either the same mean free path λ or the same relaxation time, whose size then cancels from the weak-field Hall coefficient. In r²SCAN, PBEsol and LAK the sheets are the program's coarser ones, since the run with the usual ones failed. The Hall tensors for assumed scattering in r²SCAN, PBEsol and LAK, at 295 K, and any bands' parts of them, come instead from further runs, in which our own code summed the weak-field limit of Chambers's formula over the sheets' triangles, with no orbits. Those sheets were cut at the usual accuracy, though in r²SCAN, PBEsol and LAK without the program's optional refinement.", "definitions": "The Hall tensor R is that of E = (R B) × J, and is negative for electrons. Its mean is a third of its trace. The Hall density is 1/|eR|, from that mean, and counts the carriers only for a single round pocket. ρλ is the resistivity times an equal path, and its mean is that of the mean conductivity. The Hall mobility is the size of the mean R over the mean resistivity, so in an anisotropic metal it mixes directions. It's left out where the anisotropy is extreme, or puts it above the mobility for every choice of axes. The ballistic conductance is per area of the named plane. x lies along a, y in the plane of a and b, and z at right angles to both.", "tests": "Our tests, as shares of a Hall tensor's largest component (or of 0.5e-10 m³/C, if that is more), for assumed scattering: in the main method, finer meshes and sheets moved about 4,000 metals' tensors at 0 K by a median 0.3%, about one in 100 by over 10%, and the worst by 56%. Our own sum over the triangles stands in for the orbits where the usual sheets failed, where ρλ differs over tenfold between directions, or where the tensors at 0 and 295 K lie very far apart. In PBEsol, VASP with BoltzTraP2 repeated 131 cells of up to 8 atoms within a median 2.5% for equal paths and 5% for equal times, though a tenth were over about 20% off, and the worst 73%. The finer settings moved the mean transverse magnetoresistance at 100 T nm by a median 0.3% of itself and up to 20%, where it's over 0.001%. HSE06's k-mesh is twice as coarse as the others', and neither it nor the phonons' meshes were tested.", "lab_check": "Our Hall coefficients missed their lab check, which was fixed beforehand for equal paths. In 15 nonmagnetic compounds at room temperature, two of them silicides and none an aluminide, the main method's differed from the measured ones by a median 59%, with one sign wrong, and 5 of 14 elements' signs were wrong too. For equal times the compounds' differed by 57%, with no sign wrong. With the phonons' own scattering they differed by 39%, with no sign wrong, in the 14 that gave a value. Most of the measurements are of films or were read off figures, and three doubtful ones were left out. Other studies of three of our worst misses, which we looked for only afterwards, differ from those used by up to tenfold and lie nearer to ours, so these figures may overstate our errors up to twofold.", "series": ["The Lu–Pt system: Hall coefficients", "Crystals in Pm-3m with 3 Pt and 1 X in the primitive cell: Hall coefficients", "Crystals in Pm-3m with 1 Lu and 3 X in the primitive cell: Hall coefficients"], "doubts": ["Some of these results are doubtful; see the notes after them."], "with_the_phonons'_scattering": {"method": "The linearised Boltzmann equation was solved at 295 K, at each functional's own 0 K lattice and without spin–orbit coupling, with harmonic phonons and their couplings from density-functional perturbation theory. It leaves out thermal expansion, anharmonicity, defects and all other scattering. The mean free path is ρλ over the resistivity, averaged over three axes.", "by_method": {"r²SCAN": {"Hall_coefficient_1e-10_m3_C": 2.65, "resistivity_uohm_cm": 15.2, "mean_free_path_nm": 6.81, "Hall_mobility_cm2_V_s": 17.0, "cell_lengths_A": [4.052, 4.052, 4.052]}, "PBEsol": {"Hall_coefficient_1e-10_m3_C": 2.78, "resistivity_uohm_cm": 13.8, "mean_free_path_nm": 7.5, "Hall_mobility_cm2_V_s": 20.0, "cell_lengths_A": [4.025, 4.025, 4.025]}, "RPBE": {"Hall_coefficient_1e-10_m3_C": 2.75, "resistivity_uohm_cm": 17.3, "mean_free_path_nm": 6.15, "Hall_mobility_cm2_V_s": 16.0, "cell_lengths_A": [4.115, 4.115, 4.115]}}, "the_resistivity's_lab_check": "This method missed its lab check. At room temperature the main method differed from the measured phonon-limited resistivities of 10 compounds by a factor of 1.6 on average (7 too low). Studies of one compound can differ by 70%. It differed from 16 less certain values, most of which include defects' resistance, by a factor of 1.9 on average (15 too low)."}, "Hall_coefficient_at_295_K_for_assumed_scattering_1e-10_m3_C": {"r²SCAN": {"equal_mean_free_paths": 3.28, "equal_relaxation_times": 2.4}, "PBEsol": {"equal_mean_free_paths": 3.23, "equal_relaxation_times": 2.54}, "LAK": {"equal_mean_free_paths": 3.27, "equal_relaxation_times": 2.4}, "HSE06": {"equal_mean_free_paths": 3.13, "equal_relaxation_times": 2.48}, "r²SCAN with spin–orbit coupling": {"equal_mean_free_paths": 2.74, "equal_relaxation_times": 2.37}}, "its_mean_for_equal_paths": {"sign": "All 5 methods with a value have it positive, though they share that assumption.", "range_across_methods_1e-10_m3_C": 0.54, "as_percent_of_their_mean_size": 17.0}, "from_that_mean": {"r²SCAN": {"sign": "as of holes", "Hall_density_1e22_per_cm3": 1.9, "Hall_density_per_atom": 0.316, "Hall_mobility_for_each_nm_of_path_cm2_V_s": 3.16}, "PBEsol": {"sign": "as of holes", "Hall_density_1e22_per_cm3": 1.93, "Hall_density_per_atom": 0.321, "Hall_mobility_for_each_nm_of_path_cm2_V_s": 3.08}, "LAK": {"sign": "as of holes", "Hall_density_1e22_per_cm3": 1.91, "Hall_density_per_atom": 0.318, "Hall_mobility_for_each_nm_of_path_cm2_V_s": 3.15}, "HSE06": {"sign": "as of holes", "Hall_density_1e22_per_cm3": 2.0, "Hall_density_per_atom": 0.332, "Hall_mobility_for_each_nm_of_path_cm2_V_s": 2.81}, "r²SCAN with spin–orbit coupling": {"sign": "as of holes", "Hall_density_1e22_per_cm3": 2.28, "Hall_density_per_atom": 0.379, "Hall_mobility_for_each_nm_of_path_cm2_V_s": 2.45}}, "by_band_in_r²SCAN_for_equal_paths": {"about": "The bands near the Fermi level, upwards in energy, but for those with next to no part. Two that a screw axis sticks together on a face of the zone count as one.", "bands": [{"percent_of_the_conductivity": 0.0, "part_of_the_mean_Hall_coefficient_1e-10_m3_C": 0.018}, {"percent_of_the_conductivity": 2.3, "part_of_the_mean_Hall_coefficient_1e-10_m3_C": 0.241}, {"percent_of_the_conductivity": 2.6, "part_of_the_mean_Hall_coefficient_1e-10_m3_C": 0.256}, {"percent_of_the_conductivity": 36.8, "part_of_the_mean_Hall_coefficient_1e-10_m3_C": 1.78}, {"percent_of_the_conductivity": 58.3, "part_of_the_mean_Hall_coefficient_1e-10_m3_C": 0.985}]}, "magnetoresistance": {"about": "The rise of the resistivity in a field, in % and to no finer than 0.001, for equal paths. It depends only on the field times the path. A mean is over fields and currents along x, y and z. These values have no lab check.", "transverse_mean": {"r²SCAN": {"100 T nm": 0.88, "1000 T nm": 27.0}, "PBEsol": {"100 T nm": 0.88, "1000 T nm": 27.0}, "LAK": {"100 T nm": 0.88, "1000 T nm": 27.0}, "HSE06": {"100 T nm": 0.85, "1000 T nm": 24.0}, "r²SCAN with spin–orbit coupling": {"100 T nm": 0.63, "1000 T nm": 23.0}}, "longitudinal_mean": {"r²SCAN": {"100 T nm": 0.67, "1000 T nm": 27.0}, "PBEsol": {"100 T nm": 0.6, "1000 T nm": 22.0}, "LAK": {"100 T nm": 0.67, "1000 T nm": 28.0}, "HSE06": {"100 T nm": 0.52, "1000 T nm": 22.0}, "r²SCAN with spin–orbit coupling": {"100 T nm": 0.41, "1000 T nm": 20.0}}}, "Fermi_surface": {"r²SCAN": {"rho_lambda_1e-16_ohm_m2": 10.4, "mean_speed_1e5_m_s": 5.33, "ballistic_conductance_1e15_S_m2": {"(001)": 0.699, "(110)": 0.715, "(111)": 0.747}}, "PBEsol": {"rho_lambda_1e-16_ohm_m2": 10.5, "mean_speed_1e5_m_s": 5.04, "ballistic_conductance_1e15_S_m2": {"(001)": 0.693, "(110)": 0.708, "(111)": 0.741}}, "LAK": {"rho_lambda_1e-16_ohm_m2": 10.4, "mean_speed_1e5_m_s": 5.43, "ballistic_conductance_1e15_S_m2": {"(001)": 0.701, "(110)": 0.717, "(111)": 0.748}}, "HSE06": {"rho_lambda_1e-16_ohm_m2": 11.1, "mean_speed_1e5_m_s": 6.48, "ballistic_conductance_1e15_S_m2": {"(001)": 0.639, "(110)": 0.669, "(111)": 0.704}}, "r²SCAN with spin–orbit coupling": {"rho_lambda_1e-16_ohm_m2": 11.2, "mean_speed_1e5_m_s": 4.69, "ballistic_conductance_1e15_S_m2": {"(001)": 0.645, "(110)": 0.667, "(111)": 0.69}}}, "at_0_K": {"Hall_coefficient_1e-10_m3_C": {"r²SCAN": {"equal_mean_free_paths": 3.52, "equal_relaxation_times": 2.4}}, "largest_change_of_a_component_with_finer_meshes_and_sheets_in_r²SCAN": {"equal_mean_free_paths": {"1e-10_m3_C": 0.001, "percent_of_the_largest_component": 0.0}, "equal_relaxation_times": {"1e-10_m3_C": 0.001, "percent_of_the_largest_component": 0.0}}}, "copper_calculated_likewise": {"Hall_coefficient_at_295_K_1e-10_m3_C": {"with_the_phonons'_scattering": {"r²SCAN": -0.399, "PBEsol": -0.389, "RPBE": -0.477}, "equal_mean_free_paths": {"r²SCAN": -0.357, "PBEsol": -0.358, "LAK": -0.35, "HSE06": -0.375}, "equal_relaxation_times": {"r²SCAN": -0.452, "PBEsol": -0.453, "LAK": -0.444, "HSE06": -0.472}}, "transverse_magnetoresistance_at_100_T_nm_percent": {"r²SCAN": 0.027, "PBEsol": 0.027, "LAK": 0.027, "HSE06": 0.028}}, "structure_in_r²SCAN": {"conventional_cell": {"lengths_A": [4.052, 4.052, 4.052], "angles_deg": [90.0, 90.0, 90.0]}, "primitive_vectors_A": [[4.052, 0.0, 0.0], [0.0, 4.052, 0.0], [0.0, 0.0, 4.052]], "fractional_sites": [["Lu", 0.0, 0.0, 0.0], ["Pt", 0.0, 0.5, 0.5], ["Pt", 0.5, 0.0, 0.5], ["Pt", 0.5, 0.5, 0.0]]}, "notes_on_the_results": {"doubts": ["In HSE06 the program warned of a possible lower state, with a gap or unpaired spins, though true metals can get that warning too. None was searched for."]}, "run_times": ["r²SCAN relaxation of the crystal, with a search for lower electronic states, in our DFT code (4 atoms): 33 s on 32 vCPUs (Intel Xeon).", "r²SCAN Fermi sheets at 295 K, with their orbits in a magnetic field, in our DFT code, in which at least one calculation stopped for want of memory: 76 s on 16 vCPUs (Intel Xeon).", "r²SCAN Fermi sheets at 295 K, with their orbits in a magnetic field, in our DFT code (4 atoms): 98 s on 16 vCPUs (AMD EPYC 9755).", "r²SCAN Fermi sheets at 0 K, with their orbits in a magnetic field, in our DFT code, 2 runs (4 atoms): 25 to 51 s each on 16 vCPUs (Intel Xeon).", "PBEsol Fermi sheets at 295 K, with their orbits in a magnetic field, in our DFT code, in which at least one calculation stopped for want of memory: 29 s on 16 vCPUs (AMD EPYC).", "PBEsol Fermi sheets at 295 K, with their orbits in a magnetic field, in our DFT code (4 atoms): 31 s on 16 vCPUs (Intel Xeon).", "LAK Fermi sheets at 295 K, with their orbits in a magnetic field, in our DFT code, in which at least one calculation stopped for want of memory: 91 s on 16 vCPUs (Intel Xeon).", "LAK Fermi sheets at 295 K, with their orbits in a magnetic field, in our DFT code (4 atoms): 40 s on 16 vCPUs (Intel Xeon).", "HSE06 Fermi sheets at 295 K, with their orbits in a magnetic field, in our DFT code (4 atoms): 334 s on 16 vCPUs (Intel Xeon).", "r²SCAN with spin–orbit coupling Fermi sheets at 295 K, with their orbits in a magnetic field, in our DFT code (4 atoms): 201 s on 16 vCPUs (Intel Xeon).", "r²SCAN phonons and their Hall coefficient, in our DFT code (4 atoms): 1,931 s on 32 vCPUs (Intel Xeon).", "PBEsol relaxation of the crystal, with a search for lower electronic states, in our DFT code (4 atoms): 37 s on 32 vCPUs (AMD EPYC).", "PBEsol phonons and their Hall coefficient, in our DFT code (4 atoms): 598 s on 32 vCPUs (AMD EPYC 9755).", "RPBE relaxation of the crystal, with a search for lower electronic states, in our DFT code (4 atoms): 29 s on 32 vCPUs (AMD EPYC).", "RPBE phonons and their Hall coefficient, in our DFT code (4 atoms): 325 s on 32 vCPUs (AMD EPYC).", "r²SCAN Fermi sheets at 295 K, for the sum over their triangles, in our DFT code (4 atoms): 13 s on 16 vCPUs (AMD EPYC).", "PBEsol Fermi sheets at 295 K, for the sum over their triangles, in our DFT code (4 atoms): 10 s on 16 vCPUs (AMD EPYC).", "LAK Fermi sheets at 295 K, for the sum over their triangles, in our DFT code (4 atoms): 33 s on 16 vCPUs (AMD EPYC)."]}